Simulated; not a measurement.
{"film": "RhSi", "face": "MnP-type RhSi(011)", "precursor": "Rh(CH2CHCH2)3", "co_reactants": ["SiH2I2"], "about": "A calculated cycle of thermal atomic layer deposition (ALD), in growth on one face of the film itself, so it says nothing of nucleation on another material. Its values are calculated, and use a measurement only where they say so. The precursor and the process may never have been tried, and volatility wasn't calculated. * marks an adsorbed species, (g) a gas and (s) a solid. Formulas show which atoms are joined, and no multiple bonds.", "caveat": "In rev-vdW-DF2's tests of this slab with Cl, CO and an adatom, a finer k-mesh than the energies' moved an energy of adsorption by up to 0.02 eV (1.2%), and more held layers by 0.05 eV (3.8%), where the percentages are of those energies' mean size. The film is taken to be this form of the crystal, though it may grow in another, or be amorphous.", "series": ["Thermal ALD on MnP-type RhSi(011) with SiH2I2, in which the metal's precursor changes", "Thermal ALD on MnP-type RhSi(011) from Rh(CH2CHCH2)3, in which the co-reactant changes", "Thermal ALD from Rh(CH2CHCH2)3 and SiH2I2, in which the film or its face changes"], "conditions": "Rh(CH2CHCH2)3 at 10 Pa for 2 s, then SiH2I2 at 100 Pa for 10 s, each followed by 5 s in vacuum.", "method": {"slab": "The slab was cut from the crystal at rev-vdW-DF2's lattice (a = 5.570, b = 3.107, c = 6.393 Å), and is 7.0 Å thick, with its lowest 50% of atoms held and Si outermost. In rev-vdW-DF2 it had the lowest surface energy of 38 endings of 9 low-index faces that aren't polar, each in its smallest cell, at chemical potentials midway between those of the film's equilibria with its two neighbouring solids.", "dft": "Plane-wave PAW DFT in our DFT code. Each adsorbed fragment and each step was calculated alone on a slab about 11 to 14 Å wide. Learned potentials proposed poses and paths, and rev-vdW-DF2 gave the structures and the adsorbates' harmonic vibrations. r²SCAN+rVV10, optB88-vdW and RPBE are single points on those. optB88-vdW is close kin to rev-vdW-DF2, so their agreement shows little. RPBE has no dispersion, and can leave a molecule unbound on those structures, which acts as a false barrier to its landing, so its kinetics means little for bulky precursors.", "network": "The steps were listed by rule: the loss of each ligand, the scissions of small fragments, chosen transfers of H and of ligands, and the ways to volatile products. A step outside that list may be faster. A metal complex or silane that any of our cycles doses is taken only in the pose in which it lands, even where a step makes it on the face. Some have a form that is lower by 0.2 to about 2 eV, so such a step can be far too slow. A larger ligand breaks down only by the one or two routes that a rough search with the learned potential PET-MAD found easiest, and takes H in one order. That choice matters: for one Ru precursor, adding other cycles' carbon fragments cut the growth 7 to 600 times, and the precursor's own deposition thousands of times.", "rates": "Harmonic transition-state theory, on the adsorbates' own modes less a saddle's lowest, with those under 50 cm⁻¹ raised to that, and ideal gases with their full entropy. There's no tunnelling, and equivalent paths count once. Diffusion and a molecule's landing in its adsorbed state are assumed to have no barrier. An atom joins or leaves a solid, with no barrier, as a bare adatom. On a flat face a lone one usually lies well above the solid, so the last ligand may leave more easily at a real step or island. A metal atom can also do so with one of the face's O, as at a kink, and in a further run with one halogen. Either can give etching, which may or may not be real. Where DFT's layers of a compound film's own elements, or of Al or Zn, gather into islands, atoms also pass straight between those and the solids, which can speed etching as well as growth, though a step's values are a lone adatom's. Other atoms first have to leave theirs.", "simulation": "Our own mean-field rate equations, with 15 sites a nm² and nothing fitted to measurements, ran from the clean face for up to 100 cycles. Residues can go on building up for thousands, so even a growth that isn't marked as still changing may later fall, or stop. By-products never return, one with a metal, Si or B but no C or H leaves no faster than its vapour pressure in that functional allows (where it isn't also a reactant, and the calculated solids and 100 Pa of O2 can make it up; RPBE's is often many powers of ten above the others', and can give false etching), and the face keeps its structure. In a cycle, residues stay on top and block the face, and a solid that their chemical potentials favour is only noted. The precursor was also run by itself, on the steps that all its cycles on this face share, and once more with its metal's carbides, nitrides, oxides and phosphides free to grow and one atomic layer of the film within reach. Any carbon of its own can also become graphite, with no barrier, in a third such run, and in no other. In those three its own O, and its N except on a nitride, are crowded as its other fragments are. No other solid has a surface of its own, so the model can miss the growth of an oxide that ends a real window. The cycles ended sooner only where they repeated exactly, or were very slow to integrate. Any others are marked as still changing if their deposit varied by over 5% plus 0.005 atoms a nm² in the last 30, unless they swing. A swing's mean can depend on the time steps. The metal and each calculated compound of the film's two elements can grow, with no barrier to nucleation or to mixing, though a bare metal atom reaches a compound only through its pure solid, and one atomic layer of the earlier film can react in each cycle, or in the whole of a reactant's run by itself. Many windows rest on that depth. Si or B that nothing takes up stays adsorbed, so its dose limits itself by assumption. Bare foreign adatoms that are under 1e-20 a site name no solid, unless the face also holds islands of them, or bare carbon chains.", "crowding": "A fragment's binding weakens as in DFT's layers of it, or of one with the same two or more atoms other than H, and steeply beyond the densest, which a small cell can make too sharp for a large ligand. Any other, and NH3, is raised by the layer's spreading pressure times its van der Waals footprint, and if it's volatile by at most its binding. Any attraction in DFT's layers is left out, unless single atoms gather into islands. A gas with a calculated vapour pressure counts as volatile above 1e-4 Pa, a sharp switch that can itself start or stop the growth. Only this cycle's own layers lend their curves, so another cycle on this face may crowd the same fragment differently. A molecule that may lie on top of the layer takes almost no room, so one that evaporates slowly can pile up past a layer. A metal complex's saddle is raised as its reactants are, and any other by the mean of its two sides. There are no hydrogen bonds between unlike species, so NH3 and H2O are hindered too much. In 5678 of our rev-vdW-DF2 calculations of a fragment or a saddle in a layer of another, made after this rule was chosen, the mean rise was 0.52 eV, and 0.80 eV by this rule, whose mean error was 0.50 eV (77% of the rises' mean size). 40% of those layers were of O, CO, Cl or F, and 75% on pure metals. A full layer can jam, since a step's products need their whole size in it, which can give a false lack of growth. Growth can be very sensitive to those sizes: making one residue 7% smaller cut one cycle's a hundredfold, and giving fragments that differ only in H their own sizes, in place of one, moved some onsets by over 200 K, in several functionals alike. The model also assumes that H crowds only H, that bare metal atoms crowd only each other, that a co-reactant's own O, N, halogen, Si, B, Al or Zn species crowd only each other (but for O beside a halide or oxide precursor), and that all the rest crowd each other. In DFT's layers those groups do crowd each other. The assumption stands in for a real layer's defects and for reactions on top of it, so the groups' amounts can add up to more than a real face holds. One further run has a single group. Where a layer was calculated in two cells, and its lone fragment binds more strongly in the wider one than in the narrower, that gain is left out, as is any smaller repulsion."}, "checks_against_measurements": ["This model missed our pass mark against published processes (70% of each outcome right, and temperatures within 50 K, better than guessing their median and 75% in order). So did an earlier version, whose cases guided its changes. It ran at its own doses, on flat faces, and is fitted to no case, but wasn't built blind to any. Growth counted, self-limited or not, at any temperature that the paper tried, unless one foreign solid stayed favoured. The figures are rev-vdW-DF2's. Its new cases are too few for a pass. Of 6 processes that grew the metal, it grew it in 3, but all of those are just old cases with one more dose. In 6 that grew an oxide or a nitride, it grew no metal, but nothing else either. For 7 precursors, its temperatures of decomposition were a mean 219 K from the published ones (42% of the absolute temperature; +162 K with its sign), or 120 K (23%; +40 K) if their carbon can become graphite, against 85 K for guessing their median. Many of the published ones are only upper bounds, and one is disputed. On the old cases, which are no test of the changes, it grew the metal in 19 of the 24 that did (RPBE in 4, and rev-vdW-DF2 in 2 if every adsorbate crowds every other), and wrongly in 3 of the 11 that didn't. It was off by 78 K (16%; +58 K) in 18 lowest reported temperatures of growth, against 47 K for guessing, and by 267 K (50%; +255 K) in 8 of decomposition, or 126 K (24%; +37 K) with graphite, against 86 K. Temperatures outside 50 to 650 °C count as those ends, and without graphite 9 of the 15 precursors didn't decompose below 650 °C. Most of the processes that grew the metal burn the ligands of Ru, Rh or Ir, and none confirms the model's growth from a chloride, or of a silicide or an aluminide.", "Against the tabulated enthalpies of 26 whole reactions of 12 precursors (halides, carbonyls and RuO₄), for each molecule of precursor, the mean absolute error was 1.57 eV (47% of the mean size) in rev-vdW-DF2, 1.59 (47%) in r²SCAN+rVV10, 1.94 (57%) in optB88-vdW and 1.76 (52%) in RPBE. Every one was too far uphill in every method, so the methods' spread doesn't show this error. VASP repeated three of them in all but RPBE, and was a further 0.05 to 0.36 eV uphill (2% to 13% of the error). In rev-vdW-DF2, 93 differences between them of over 0.3 eV (5.1 on average) were 15% off, and 95% had the right sign. So rev-vdW-DF2 missed our pass mark (0.5 eV and 15%). For 3 that burn two precursors' ligands, the mean absolute error was 5.53 eV (8.9% of the mean size) in rev-vdW-DF2, 4.46 (7.1%) in r²SCAN+rVV10, 5.67 (9.1%) in optB88-vdW and 4.88 (7.8%) in RPBE. So rev-vdW-DF2 missed our pass mark (the same).", "Against 15 barriers of small molecules on Ru, Rh, Ir and NiAl, derived from measurements (three are those of functionals that match molecular beams, one of them RPBE), the mean absolute error was 0.41 eV (46% of the mean size) in rev-vdW-DF2, 0.50 (55%) in r²SCAN+rVV10, 0.35 (39%) in optB88-vdW and 0.16 (18%) in RPBE. On average rev-vdW-DF2 put the 7 from the gas 0.56 eV (77%) too low, the 5 splittings on the surface 0.29 eV (31%) too low and the 3 recombinations 0.28 eV (22%) too high. In rev-vdW-DF2, 29 differences between them of over 0.2 eV (0.87 on average) were 58% off, and 86% had the right sign. So rev-vdW-DF2 missed our pass mark (0.2 eV and 25%, with differences under 50% off and 85% right in sign). RPBE met it. Trends between faces are barely tested. No measured case had a halogen, a precursor or a large ligand, or was on Mo or a silicide.", "Against 9 binding energies of H, O and small molecules on Ru, Rh and Ir, derived from measurements, the mean absolute error was 0.33 eV (29% of the mean size) in rev-vdW-DF2, 0.49 (43%) in r²SCAN+rVV10, 0.33 (29%) in optB88-vdW and 0.29 (25%) in RPBE. In rev-vdW-DF2, all of them were too strong. RPBE's error is mostly that of NH₃ and two alkanes, which it binds too weakly or not at all. In rev-vdW-DF2, 7 differences between them of over 0.2 eV (0.61 on average) were 25% off, and 100% had the right sign. So rev-vdW-DF2 missed our pass mark (0.2 eV and 25%, with differences under 50% off and 85% right in sign). Trends between faces are barely tested. No measured case had a halogen, a precursor or a large ligand, or was on Mo or a compound."], "this_network": {"fragments": 63, "steps": {"with a saddle": 79, "with no saddle on their lowest proposed path": 11, "dropped, since a fragment of theirs falls apart by itself": 2, "left out for want of a value": 1}, "layers": 12, "left_out": ["Rh(CH2CHCH2)* + H* → Rh* + CH3CHCH2*"]}, "how_steps_are_given": "Each functional's list is the reaction energy and the barrier (electronic, in eV), and log10 of the rate constant per second at 200, 300 and 400 °C. All are for the bare face, and count from reactants that lie apart, so crowding changes them. A rate is the constant times each reactant's coverage, and a landing's is for one site at its dose's pressure. The bonds and the prefactor are rev-vdW-DF2's, and the prefactor goes with the electronic barrier at 300 °C. The lists of fastest steps rank only scissions, chosen transfers and desorption, and not additions or most other reverse steps, which may be faster.", "cycle": {"simulation": "rev-vdW-DF2's at 225 °C", "outcome": "self-limited growth", "its last cycle's balance for each Rh atom, to two figures, without traces but with side reactions, which an endless supply of gas can make huge": "Rh(CH2CHCH2)3(g) + 2.6 SiH2I2(g) → 0.32 Rh3Si4(s) + 0.036 RhSi(s) + 1.3 SiI4(g) + 3 CH3CHCH2(g) + 1.2 H2(g)", "doubt": "For its gases to leave at 225 °C, the model's crowding has to weaken their binding: SiI4's by at least 1.5 eV. On a real face they may stay, or react in another way.", "route": "One closed route along that cycle's net flows, for one unit of Rh3Si4. Others run beside it, so its net reaction needn't be the balance.", "net": {"reaction": "3 Rh(CH2CHCH2)3(g) + 8 SiH2I2(g) → Rh3Si4(s) + 4 SiI4(g) + 9 CH3CHCH2(g) + 7/2 H2(g)", "electronic energy, and free energy at 200, 300 and 400 °C with each gas at 1 bar, in eV": {"rev-vdW-DF2": [-11.45, -14.78, -15.55, -16.31], "r²SCAN+rVV10": [-11.63, -14.96, -15.73, -16.49], "optB88-vdW": [-10.93, -14.26, -15.03, -15.79], "RPBE": [-11.46, -14.79, -15.56, -16.32]}, "agreement": "The functionals agree on the sign at 300 °C, where they differ by up to 0.70 eV, or 5% of its mean size.", "by_other_methods": {"about": "Enthalpy at 298 K, partly from measurement. The gases and the solid's free atoms are in each method, in Gaussians, with rev-vdW-DF2's vibrations. The atoms condense by their elements' measured enthalpies of sublimation (CRC Handbook, 2000), and a compound forms from its elements in rev-vdW-DF2. It has no spin–orbit coupling, whose lowering of a heavy atom would put deposition further downhill. No rate or simulation uses it. Against the tabulated enthalpies of 12 reductions of gaseous halides and oxides by H₂, the mean absolute error was 0.46 eV (20% of the mean size) in ωB97M-V, 0.55 (23%) in ωB97M(2) and 0.35 (15%) in CCSD(T). So ωB97M-V missed our pass mark (0.5 eV and 15%). On the 26 reactions by which the slabs' methods were checked, the mean absolute error was 0.72 eV (21% of the mean size) in ωB97M-V, 0.85 (25%) in ωB97M(2) and 0.32 (9.4%) in CCSD(T). On the 3 that burn ligands, the mean absolute error was 1.68 eV (2.7% of the mean size) in ωB97M-V, 1.68 (2.7%) in ωB97M(2) and 0.32 (2.1%) in CCSD(T) (on the 1 that gave a value). No scored case had Rh or Ir.", "enthalpy_at_25_°C_eV": {"CCSD(T)": -11.75, "ωB97M-V": -12.88, "ωB97M(2)": -10.79}}}, "doses": [{"dose": "Rh(CH2CHCH2)3", "sum": "3 Rh(CH2CHCH2)3(g) + 6 Si* → 3 RhSi(s) + 3 SiCH2CHCH2* + 3 CH3CHCH2(g) + 3 CH2CHCH*", "steps": [{"step": "Rh(CH2CHCH2)3(g) → Rh(CH2CHCH2)3*", "times": "3", "rev-vdW-DF2": [-1.28, 0.0, 3.7, 3.7, 3.7], "r²SCAN+rVV10": [-1.51, 0.0, 3.7, 3.7, 3.7], "optB88-vdW": [-1.42, 0.0, 3.7, 3.7, 3.7], "RPBE": [-0.2, 0.0, 0.4, 0.2, 0.0]}, {"step": "Rh(CH2CHCH2)3* → Rh(CH2CHCH2)2(CH2CHCH)* + H*", "times": "3", "rev-vdW-DF2": [-1.42, 0.02, 13.0, 13.1, 13.1], "r²SCAN+rVV10": [-1.59, 0.01, 13.0, 13.1, 13.1], "optB88-vdW": [-1.34, 0.07, 12.8, 12.7, 12.6], "RPBE": [-0.37, 0.43, 8.9, 9.5, 9.9], "bonds_at_the_saddle": "C–H 1.49 Å", "log10_prefactor": 13.2}, {"step": "Rh(CH2CHCH2)2(CH2CHCH)* → Rh(CH2CHCH2)2* + CH2CHCH*", "times": "3", "rev-vdW-DF2": [-0.74, 0.73, 5.5, 6.9, 7.9], "r²SCAN+rVV10": [-0.81, 0.72, 5.6, 7.0, 8.0], "optB88-vdW": [-0.73, 0.68, 6.0, 7.3, 8.3], "RPBE": [-1.0, 0.43, 8.7, 9.5, 10.1], "bonds_at_the_saddle": "Rh–C 3.07 Å", "log10_prefactor": 13.3}, {"step": "Rh(CH2CHCH2)2* → Rh(CH2CHCH2)* + CH2CHCH2*", "times": "3", "rev-vdW-DF2": [-0.46, 0.49, 8.9, 9.7, 10.3], "r²SCAN+rVV10": [-0.47, 0.57, 8.0, 9.0, 9.7], "optB88-vdW": [-0.49, 0.44, 9.3, 10.1, 10.6], "RPBE": [-0.77, 0.38, 10.0, 10.7, 11.1], "bonds_at_the_saddle": "Rh–C 2.65 Å", "log10_prefactor": 14.0}, {"step": "Rh(CH2CHCH2)* → Rh* + CH2CHCH2*", "times": "3", "note": "Its lowest proposed path had no saddle. Any further barrier is the height of a pose on that path over the lowest one.", "rev-vdW-DF2": [0.77, 1.04, 1.8, 3.8, 5.1], "r²SCAN+rVV10": [0.86, 1.14, 0.7, 2.9, 4.4], "optB88-vdW": [0.7, 0.99, 2.4, 4.2, 5.5], "RPBE": [0.77, 1.18, 0.3, 2.5, 4.1], "log10_prefactor": 12.9}, {"step": "CH2CHCH2* + H* → CH3CHCH2*", "times": "3", "rev-vdW-DF2": [0.0, 0.62, 7.1, 8.2, 9.0], "r²SCAN+rVV10": [0.06, 0.7, 6.3, 7.5, 8.3], "optB88-vdW": [-0.02, 0.68, 6.5, 7.7, 8.5], "RPBE": [-0.05, 0.69, 6.3, 7.6, 8.4], "bonds_at_the_saddle": "C–H 1.47 Å", "log10_prefactor": 13.6}, {"step": "CH3CHCH2* → CH3CHCH2(g)", "times": "3", "rev-vdW-DF2": [0.96, 0.96, 8.3, 9.9, 11.1], "r²SCAN+rVV10": [1.1, 1.1, 6.8, 8.7, 10.0], "optB88-vdW": [1.02, 1.02, 7.6, 9.4, 10.6], "RPBE": [0.26, 0.26, 13.0, 13.1, 13.1], "log10_prefactor": 18.4}, {"step": "Rh* → Rh(s)", "times": "3", "reaction_energy_eV": {"rev-vdW-DF2": -0.7, "r²SCAN+rVV10": -0.77, "optB88-vdW": -0.65, "RPBE": -0.54}}, {"step": "CH2CHCH2* + Si* → SiCH2CHCH2*", "times": "3", "note": "Its lowest proposed path had no saddle. Any further barrier is the height of a pose on that path over the lowest one.", "rev-vdW-DF2": [0.01, 0.29, 10.6, 11.2, 11.7], "r²SCAN+rVV10": [0.0, 0.35, 9.9, 10.7, 11.2], "optB88-vdW": [0.05, 0.29, 10.5, 11.2, 11.6], "RPBE": [-0.04, 0.25, 11.0, 11.6, 12.0], "log10_prefactor": 13.7}, {"step": "3/4 Rh(s) + Si* → 1/4 Rh3Si4(s)", "times": "4", "reaction_energy_eV": {"rev-vdW-DF2": -0.84, "r²SCAN+rVV10": -1.01, "optB88-vdW": -0.78, "RPBE": -0.84}}, {"step": "Rh3Si4(s) → 3 RhSi(s) + Si*", "reaction_energy_eV": {"rev-vdW-DF2": -0.31, "r²SCAN+rVV10": -0.2, "optB88-vdW": -0.33, "RPBE": -0.3}}]}, {"dose": "SiH2I2", "sum": "3 RhSi(s) + 3 SiCH2CHCH2* + 8 SiH2I2(g) + 3 CH2CHCH* → Rh3Si4(s) + 4 SiI4(g) + 6 CH3CHCH2(g) + 7/2 H2(g) + 6 Si*", "steps": [{"step": "SiCH2CHCH2* → CH2CHCH2* + Si*", "times": "3", "note": "Its lowest proposed path had no saddle. Any further barrier is the height of a pose on that path over the lowest one.", "rev-vdW-DF2": [-0.01, 0.28, 10.8, 11.4, 11.9], "r²SCAN+rVV10": [0.0, 0.35, 10.0, 10.8, 11.3], "optB88-vdW": [-0.05, 0.24, 11.2, 11.7, 12.1], "RPBE": [0.04, 0.29, 10.8, 11.4, 11.8], "log10_prefactor": 13.9}, {"step": "SiH2I2(g) → SiH2I2*", "times": "8", "rev-vdW-DF2": [-0.77, 0.0, 4.7, 4.6, 4.6], "r²SCAN+rVV10": [-0.83, 0.0, 4.7, 4.6, 4.6], "optB88-vdW": [-0.83, 0.0, 4.7, 4.6, 4.6], "RPBE": [0.29, 0.29, -2.6, -1.9, -1.4]}, {"step": "SiH2I2* → SiHI2* + H*", "times": "8", "rev-vdW-DF2": [-1.41, 0.04, 12.0, 12.1, 12.1], "r²SCAN+rVV10": [-1.56, 0.05, 11.9, 12.0, 12.1], "optB88-vdW": [-1.31, 0.07, 11.7, 11.9, 11.9], "RPBE": [-1.32, 0.0, 13.0, 12.9, 12.9], "bonds_at_the_saddle": "Si–H 1.56 Å", "log10_prefactor": 12.5}, {"step": "SiHI2* → SiHI* + I*", "times": "8", "rev-vdW-DF2": [-0.31, 0.02, 12.4, 12.5, 12.5], "r²SCAN+rVV10": [-0.26, 0.03, 12.3, 12.4, 12.4], "optB88-vdW": [-0.3, 0.01, 12.5, 12.6, 12.6], "RPBE": [-0.16, 0.07, 11.9, 12.1, 12.2], "bonds_at_the_saddle": "Si–I 2.71 Å", "log10_prefactor": 12.7}, {"step": "SiHI* → SiI* + H*", "times": "8", "rev-vdW-DF2": [0.15, 0.3, 10.1, 10.5, 10.9], "r²SCAN+rVV10": [0.16, 0.41, 8.9, 9.5, 10.0], "optB88-vdW": [0.11, 0.3, 10.0, 10.5, 10.8], "RPBE": [-0.13, 0.41, 8.9, 9.5, 10.0], "bonds_at_the_saddle": "Si–H 1.97 Å", "log10_prefactor": 13.1}, {"step": "CH2CHCH* + H* → CH2CHCH2*", "times": "3", "rev-vdW-DF2": [-0.12, 0.82, 4.5, 6.1, 7.2], "r²SCAN+rVV10": [-0.05, 0.95, 3.2, 5.0, 6.2], "optB88-vdW": [-0.11, 0.85, 4.2, 5.8, 6.9], "RPBE": [-0.23, 0.75, 5.3, 6.7, 7.7], "bonds_at_the_saddle": "C–H 1.19 Å", "log10_prefactor": 13.3}, {"step": "CH2CHCH2* + H* → CH3CHCH2*", "times": "6", "values": "as above"}, {"step": "CH3CHCH2* → CH3CHCH2(g)", "times": "6", "values": "as above"}, {"step": "SiI* → Si* + I*", "times": "4", "rev-vdW-DF2": [-0.35, 0.13, 10.8, 11.1, 11.2], "r²SCAN+rVV10": [-0.31, 0.17, 10.4, 10.7, 11.0], "optB88-vdW": [-0.34, 0.15, 10.7, 10.9, 11.1], "RPBE": [-0.01, 0.21, 10.0, 10.4, 10.7], "bonds_at_the_saddle": "Si–I 2.67 Å", "log10_prefactor": 12.2}, {"step": "SiI* + I* → SiI2*", "times": "4", "rev-vdW-DF2": [-0.03, 0.32, 9.1, 9.7, 10.2], "r²SCAN+rVV10": [-0.05, 0.28, 9.6, 10.1, 10.5], "optB88-vdW": [-0.04, 0.29, 9.4, 10.0, 10.4], "RPBE": [0.13, 0.3, 9.3, 9.9, 10.3], "bonds_at_the_saddle": "Si–I 3.65 Å", "log10_prefactor": 12.5}, {"step": "SiI2* + 2 I* → SiI4(g)", "times": "4", "note": "No minimum was found for SiI4*, whose pieces stand for it.", "rev-vdW-DF2": [3.36, 3.36, -18.4, -12.3, -8.1], "r²SCAN+rVV10": [3.45, 3.45, -19.3, -13.1, -8.8], "optB88-vdW": [3.3, 3.3, -17.7, -11.8, -7.7], "RPBE": [1.4, 1.4, 2.5, 4.9, 6.6], "log10_prefactor": 17.2}, {"step": "3 RhSi(s) + Si* → Rh3Si4(s)", "reaction_energy_eV": {"rev-vdW-DF2": 0.31, "r²SCAN+rVV10": 0.2, "optB88-vdW": 0.33, "RPBE": 0.3}}, {"step": "2 H* → H2*", "times": "7/2", "note": "Its top is the highest of several saddles.", "rev-vdW-DF2": [0.52, 0.73, 6.4, 7.7, 8.5], "r²SCAN+rVV10": [0.69, 0.84, 5.3, 6.7, 7.7], "optB88-vdW": [0.55, 0.88, 4.9, 6.4, 7.5], "RPBE": [0.46, 0.84, 5.3, 6.7, 7.7], "bonds_at_the_saddle": "H–H 1.30 Å", "log10_prefactor": 14.1}, {"step": "H2* → H2(g)", "times": "7/2", "rev-vdW-DF2": [0.05, 0.05, 11.7, 11.7, 11.6], "r²SCAN+rVV10": [0.05, 0.05, 11.7, 11.7, 11.6], "optB88-vdW": [0.07, 0.07, 11.6, 11.5, 11.5], "RPBE": [-0.01, 0.0, 12.4, 12.3, 12.1], "log10_prefactor": 12.2}]}]}, "competing_reactions": {"fastest_steps_of_each_reactant_and_ligand": {"Rh(CH2CHCH2)3*": [{"step": "Rh(CH2CHCH2)3* → Rh(CH2CHCH2)2(CH2CHCH)* + H*", "values": "as above"}, {"step": "Rh(CH2CHCH2)3* → Rh(CH2CHCH2)2* + CH2CHCH2*", "note": "Its lowest proposed path only rose, with no saddle, so the barrier is a lower bound for that path.", "rev-vdW-DF2": [-2.28, 0.27, 10.0, 10.5, 10.9], "r²SCAN+rVV10": [-2.45, 0.31, 9.6, 10.2, 10.6], "optB88-vdW": [-2.18, 0.26, 10.1, 10.6, 10.9], "RPBE": [-1.6, 0.19, 10.9, 11.2, 11.4], "log10_prefactor": 12.9}, {"step": "Rh(CH2CHCH2)3* → Rh(CH2CHCH2)2(CH2CCH2)* + H*", "rev-vdW-DF2": [-1.5, 0.85, 5.9, 7.2, 8.1], "r²SCAN+rVV10": [-1.72, 0.86, 5.8, 7.1, 8.1], "optB88-vdW": [-1.37, 0.93, 5.0, 6.5, 7.5], "RPBE": [-0.41, 1.13, 2.8, 4.7, 6.0], "bonds_at_the_saddle": "C–H 1.71 Å", "log10_prefactor": 14.7}, {"step": "Rh(CH2CHCH2)3* → Rh(CH2CHCH2)3(g)", "rev-vdW-DF2": [1.28, 1.28, 4.7, 7.1, 8.6], "r²SCAN+rVV10": [1.51, 1.51, 2.3, 5.0, 6.9], "optB88-vdW": [1.42, 1.42, 3.2, 5.8, 7.6], "RPBE": [0.2, 0.2, 13.0, 13.1, 13.1], "log10_prefactor": 18.3}], "SiH2I2*": [{"step": "SiH2I2* → SiHI2* + H*", "values": "as above"}, {"step": "SiH2I2* → SiH2I2(g)", "rev-vdW-DF2": [0.77, 0.77, 9.0, 10.3, 11.2], "r²SCAN+rVV10": [0.83, 0.83, 8.4, 9.8, 10.8], "optB88-vdW": [0.83, 0.83, 8.4, 9.8, 10.8], "RPBE": [-0.29, 0.0, 13.0, 13.1, 13.1], "log10_prefactor": 17.1}, {"step": "SiH2I2* → SiH2I* + I*", "rev-vdW-DF2": [-1.65, 0.47, 7.8, 8.7, 9.3], "r²SCAN+rVV10": [-1.75, 0.56, 6.8, 7.9, 8.6], "optB88-vdW": [-1.5, 0.48, 7.6, 8.6, 9.2], "RPBE": [-1.39, 0.63, 6.1, 7.3, 8.1], "bonds_at_the_saddle": "Si–I 2.59 Å", "log10_prefactor": 12.8}], "CH2CHCH2*": [{"step": "CH2CHCH2* → CH2CHCH* + H*", "rev-vdW-DF2": [0.12, 0.94, 3.6, 5.2, 6.3], "r²SCAN+rVV10": [0.05, 0.99, 3.1, 4.8, 5.9], "optB88-vdW": [0.11, 0.97, 3.4, 5.0, 6.2], "RPBE": [0.23, 0.99, 3.2, 4.8, 6.0], "bonds_at_the_saddle": "C–H 1.19 Å", "log10_prefactor": 13.5}, {"step": "CH2CHCH2* → CH2CCH2* + H*", "rev-vdW-DF2": [0.42, 1.26, 1.0, 3.0, 4.5], "r²SCAN+rVV10": [0.38, 1.33, 0.2, 2.4, 3.9], "optB88-vdW": [0.43, 1.4, -0.5, 1.7, 3.4], "RPBE": [0.63, 1.48, -1.3, 1.1, 2.8], "bonds_at_the_saddle": "C–H 1.72 Å", "log10_prefactor": 14.1}]}, "the_precursor_alone": {"about": "One dose and purge of the precursor on the clean face at 400 °C, in rev-vdW-DF2's simulation.", "gases_given_off_less_taken_up_per_nm2": {"CH3CHCH2(g)": 39, "CH2CCH2(g)": 38, "Rh(CH2CHCH2)3(g)": -27, "C2H2(g)": 6.9, "H2(g)": 4.4, "C2H4(g)": 0.17, "CH3(g)": 0.039}, "left_on_each_nm2": {"C2*": 0.12, "Rh*": 0.093}, "one_of_its_routes": "Rh(CH2CHCH2)3(g) → Rh(s) + 3/2 CH3CHCH2(g) + 3/2 CH2CCH2(g)", "steps": [{"step": "Rh(CH2CHCH2)3(g) → Rh(CH2CHCH2)3*", "values": "as above"}, {"step": "Rh(CH2CHCH2)3* → Rh(CH2CHCH2)2(CH2CHCH)* + H*", "values": "as above"}, {"step": "Rh(CH2CHCH2)2(CH2CHCH)* → Rh(CH2CHCH2)2* + CH2CHCH*", "values": "as above"}, {"step": "Rh(CH2CHCH2)2* → Rh(CH2CHCH2)* + CH2CHCH2*", "values": "as above"}, {"step": "Rh(CH2CHCH2)* → Rh* + CH2CHCH2*", "values": "as above"}, {"step": "Rh* → Rh(s)", "values": "as above"}, {"step": "CH2CHCH2* → CH2CCH2* + H*", "times": "3/2", "values": "as above"}, {"step": "CH2CHCH* + H* → CH2CHCH2*", "values": "as above"}, {"step": "CH2CHCH2* + H* → CH3CHCH2*", "times": "3/2", "values": "as above"}, {"step": "CH3CHCH2* → CH3CHCH2(g)", "times": "3/2", "values": "as above"}, {"step": "CH2CCH2* → CH2CCH2(g)", "times": "3/2", "rev-vdW-DF2": [1.84, 1.84, -0.6, 2.6, 4.9], "r²SCAN+rVV10": [2.06, 2.06, -3.0, 0.7, 3.2], "optB88-vdW": [1.79, 1.79, -0.1, 3.1, 5.3], "RPBE": [0.94, 0.94, 9.0, 10.6, 11.7], "log10_prefactor": 18.8}]}, "by_thermodynamics": {"about": "Each reactant's most favourable overall reaction by itself or with the film, whatever its rate, among the calculated solids and this network's gases, by rev-vdW-DF2's free energy at 300 °C.", "Rh(CH2CHCH2)3": {"reaction": "3/2 RhSi(s) + Rh(CH2CHCH2)3(g) → 1/2 Rh5Si3(s) + 21/4 C(s) + 15/4 CH4(g)", "electronic energy, and free energy at 200, 300 and 400 °C with each gas at 1 bar, in eV": {"rev-vdW-DF2": [-5.8, -7.54, -7.87, -8.18], "r²SCAN+rVV10": [-5.97, -7.71, -8.04, -8.36], "optB88-vdW": [-5.79, -7.53, -7.86, -8.18], "RPBE": [-5.33, -7.07, -7.4, -7.71]}, "agreement": "The functionals agree on the sign at 300 °C, where they differ by up to 0.64 eV, or 8% of its mean size."}, "SiH2I2": {"reaction": "3/2 RhSi(s) + SiH2I2(g) → 1/2 Rh3Si4(s) + 1/2 SiI4(g) + H2(g)", "electronic energy, and free energy at 200, 300 and 400 °C with each gas at 1 bar, in eV": {"rev-vdW-DF2": [-0.13, -0.3, -0.33, -0.36], "r²SCAN+rVV10": [-0.1, -0.28, -0.31, -0.34], "optB88-vdW": [-0.08, -0.25, -0.28, -0.31], "RPBE": [0.03, -0.14, -0.17, -0.2]}, "agreement": "The functionals agree on the sign at 300 °C, where they differ by up to 0.16 eV, or 59% of its mean size."}}, "decomposition_in_the_gas": {"method": "Single points in Gaussian bases in our DFT code, on PBE0-D3(BJ) structures, for the single steps that a search with the learned potential OrbMol-v2 found likeliest. Saddles have transition-state theory's rates, and bonds that break without one a ceiling, from rejoining at every collision. The rates are for 10 Pa of the vapour in 100 Pa of N2, and are forward ones alone, so less is lost where the products rejoin. Surfaces, chains and routes of several steps aren't counted, and can be far faster. Against 5 measured rates of silanes' and aluminium alkyls' eliminations at high pressure, the rates were off by a mean factor of 18.1 in ωB97M-V, 19.8 in PBE0-D3(BJ) and 86.0 in r²SCAN-D4. As free-energy barriers, in ωB97M-V, 8 differences between them of over 0.2 eV (0.68 on average) were 29% off, and 100% had the right sign. So ωB97M-V missed our pass mark (tenfold, with differences under 50% off and 85% right in sign). No transition metal's rate was checked, nor the slowing at low pressure. These rates aren't in the simulation.", "Rh(CH2CHCH2)3": {"fastest_at_400_°C": "Rh(CH2CHCH2)3 → Rh(CH2CHCH2)2 + CH2CHCH2", "doubts": ["Some of these results are doubtful; see the notes after them."], "log10 of a ceiling on the calculated channels' forward rate per second at 200, 300 and 400 °C": {"ωB97M-V": [-1.8, 1.6, 3.9], "PBE0-D3(BJ)": [-2.3, 1.6, 4.2], "r²SCAN-D4": [-3.0, 1.0, 3.7], "ωB97M(2)": [-7.4, -2.7, 0.6], "CCSD(T)": [-5.3, -1.0, 2.1]}, "notes_on_the_results": {"doubts": ["The total lacks Rh(CH2CHCH2)3 → RhH(CH2CHCH2)2 + CH2CCH2, which has no rate but may be faster.", "ωB97M-V's energy of Rh(CH2CHCH2)3 → Rh(CH2CHCH2)2 + CH2CHCH2 is 34 kJ/mol below CCSD(T)'s 261 (both electronic), so the main value is unsure.", "The energy of Rh(CH2CHCH2)3 → Rh(CH2CHCH2)2 + CH2CHCH2 by ωB97M(2) lies 51 kJ/mol outside the other functionals' 221 to 227 (all electronic). Either side may be wrong."]}}, "SiH2I2": {"fastest_at_400_°C": "SiH2I2 → SiHI + HI", "log10 of the calculated channels' forward rate per second at 200, 300 and 400 °C": {"ωB97M-V": [-13.2, -8.7, -5.7], "PBE0-D3(BJ)": [-14.2, -9.5, -6.2], "r²SCAN-D4": [-14.1, -9.3, -6.1], "ωB97M(2)": [-13.8, -9.3, -6.1], "CCSD(T)": [-13.5, -9.0, -5.8]}}}}, "simulated_growth": {"about": "Simulated every 25 °C. Growth is the metal's atoms a nm² in the last cycle, and counts from 0.15. It's unlimited, as in chemical vapour deposition, if it's over 30 or if a dose of the precursor by itself still deposits over a quarter as much after 200 to 1,900 s of it, on the shared steps, which lack any traps or routes that this cycle's add. That deposit may then still be changing, by tenfold or more. What one reactant deposits otherwise is named at about that share, and etching is a net loss of the metal. Such rates assume an endless supply of gas. Self-limited growth needn't be saturated, since the cycle may clear the residues that stop a reactant by itself. A window is where growth is self-limited, the metal's share of the deposit is within 9 at.% of the film's, the precursor doesn't go on depositing with its residues, and no foreign solid is named. One is named only if it's favoured at the end of every dose (in unlimited growth, of the precursor's), among the elements and the incomplete set of compounds, nearly all binary, that were calculated. The face also has to hold over one atom a nm² of each of its foreign elements, even if only in whole ligands, so a solid may be favoured within a window too. Of several, the one that gains most for each of its atoms is named, though another may be more stable. Where the cycles swing, and no solid passes that test in all of them, one that passes it in over half of them is named. Wherever growth passed those tests as self-limited, up to five cycles were also run with the precursor's dose 100 times as long, and likewise with that of any co-reactant with Al or Zn. The precursor's part of a deposit is its metal, and that co-reactant's is all the rest. Unless that part was then under 4.5 atoms a nm², or under 7.5 times the usual growth, whole runs followed with the dose 10 and 100 times as long, and one that swings gives its mean. A rise from one length to the next is steep if each usual dose's length adds over 0.15 atoms a nm², and over a quarter of the usual growth. Growth doesn't count as self-limited where that part passes 45 atoms a nm² (80 for the precursor on a metal, with a co-reactant of Si or B, or with one of Al or Zn where the precursor alone deposits under 0.15) with or after a steep rise, even if it then levels off. Where the hundredfold dose gave under 45, but over 13.5 and over 22.5 times the usual growth, a dose 1,000 times as long was run too, which counts only if its own rise is steep. All those runs start from the clean face, which a longer dose can poison sooner, so a rise can be missed. The amounts are given up to 400 °C, and not for the further runs. All four functionals put every checked deposition from a halide, a carbonyl or RuO4 too far uphill, by about half of its enthalpy's mean size, so a lack of growth, or etching, may be false even where they agree.", "doubt": "At 75 and 175 to 300 °C in rev-vdW-DF2; 100 °C in r²SCAN+rVV10; 150 to 325 °C in optB88-vdW the deposit's ratio of Si to Rh is over an eighth off 1, so some or all of it is another silicide or the metal, though it counts as RhSi. Any metal from the precursor by itself grows at this compound face's rates, though it would soon cover the face, so such growth may be false. As the precursor lands, a ligand already lets go of much of its hold on the metal, so its binding includes that, and its first barriers aren't those of the whole molecule. Whether a search finds such a form is partly chance, and can make similar precursors' binding differ by over 2 eV. The precursor's carbon has no sink in the model's main runs, so any that stays shuts the face, and limits the growth by assumption. A lack of deposition by the precursor alone, or a window's upper end, is therefore no sign that it's stable. In the other limit, if its carbon can also become graphite with no barrier, which may be too easy, the precursor alone first goes on depositing at 300 °C in rev-vdW-DF2. Only bare C atoms and chains become graphite, so any other fragments can jam the face, and delay that by over 100 K. In rev-vdW-DF2 at 225 °C more of the metal goes into Rh3Si4 than into RhSi. It counts as the film because the whole deposit is within 9 at.% of its composition. In rev-vdW-DF2 at 175 °C a dose converts or removes nearly all of the main solid in the one layer within reach, so with a deeper reach it might go on. Whether rev-vdW-DF2 has a window rests on which adsorbates are assumed to crowd each other.", "rev-vdW-DF2": {"outcomes": {"50 °C": "no growth of RhSi", "75 °C": "self-limited growth", "100 °C": "self-limited growth, with solid C favoured", "125 to 150 °C": "self-limited growth, with solid SiC favoured", "175 °C": "self-limited growth; a dose converts or removes nearly all of the main solid within reach, so the amounts may depend on that assumed depth", "200 to 300 °C": "self-limited growth", "325 to 425 °C": "unlimited growth, with solid C favoured", "450 to 650 °C": "unlimited growth, off the film's composition, with solid C favoured"}, "°C": [100, 150, 200, 250, 300, 350, 400], "Rh in a cycle": [0.68, 2.8, 3.9, 3.9, 3.6, 4.7, 24], "Si in a cycle": [0.78, 3.0, 5.2, 5.2, 4.8, 6.3, 32], "Rh from the precursor alone, with no sink for its carbon": [0, 0, 0, 0, 0.18, 3.9, 28], "Rh from the precursor alone, if its residues can form solids, and its carbon graphite, with no barrier": [0, 0, 0, 0, 0.21, 4.1, 30], "C left in broken ligands by its first dose": [12, 17, 17, 17, 15, 0.57, 0.27], "at_50_°C_where_the_cycles_give_no_growth": {"left_on_each_nm2": {"SiICH2CHCH2*": 1.6, "Rh(CH2CHCH2)*": 1.5, "CH2CHCH*": 1.3, "I*": 0.99}, "most_limiting_step": "Rh(CH2CHCH2)* → Rh* + CH2CHCH2*, in the dose and purge of SiH2I2. Its barrier on the bare face is 1.04 eV. Made ten times faster both ways, it raises the growth a few cycles later from 0.019 to 0.1, the most of 12 tried that pile up no residue. Over the last 20 of 200 more cycles the mean growth is 0.037 with that haste, and 0.017 without. It makes a bare adatom, which real growth may not need."}}, "r²SCAN+rVV10": {"outcomes": {"50 to 75 °C": "no growth of RhSi", "100 °C": "self-limited growth", "125 to 250 °C": "self-limited growth, with solid SiC favoured", "275 to 350 °C": "self-limited growth, with solid C favoured", "375 to 475 °C": "unlimited growth, with solid C favoured", "500 to 650 °C": "unlimited growth, off the film's composition, with solid C favoured"}, "°C": [100, 150, 200, 250, 300, 350, 400], "Rh in a cycle": [0.16, 0.7, 2.9, 3.4, 3.2, 3.3, 4.5], "Si in a cycle": [0.22, 0.93, 3.9, 4.5, 4.3, 4.4, 6.0], "Rh from the precursor alone, with no sink for its carbon": [0.019, 0, 0, 0, 0.0053, 0.31, 3.5], "Rh from the precursor alone, if its residues can form solids, and its carbon graphite, with no barrier": [0.019, 0, 0, 0, 0.0061, 0.36, 4.1], "C left in broken ligands by its first dose": [7.7, 12, 18, 18, 17, 15, 1.9], "at_75_°C_where_the_cycles_give_no_growth": {"left_on_each_nm2": {"Rh(CH2CHCH2)*": 2.3, "SiICH2CHCH2*": 2.1, "I*": 0.82, "CH2CHCH*": 0.75}, "most_limiting_step": "Rh(CH2CHCH2)* → Rh* + CH2CHCH2*, in the dose and purge of SiH2I2. Its barrier on the bare face is 1.14 eV. Made ten times faster both ways, it raises the growth a few cycles later from 0.019 to 0.094, the most of 17 tried that pile up no residue. Over the last 20 of 200 more cycles the mean growth is 0.042 with that haste, and 0.022 without. It makes a bare adatom, which real growth may not need."}}, "optB88-vdW": {"outcomes": {"50 °C": "self-limited growth", "75 to 125 °C": "no growth of RhSi, with solid C favoured", "150 °C": "self-limited growth", "175 °C": "self-limited growth; a dose converts or removes nearly all of the main solid within reach, so the amounts may depend on that assumed depth", "200 to 325 °C": "self-limited growth", "350 to 475 °C": "unlimited growth, with solid C favoured", "500 to 650 °C": "unlimited growth, off the film's composition, with solid C favoured"}, "°C": [100, 150, 200, 250, 300, 350, 400], "Rh in a cycle": [0.012, 3.8, 4.4, 4.3, 4.1, 4.1, 6.3], "Si in a cycle": [0.0088, 4.4, 5.8, 5.7, 5.4, 5.5, 8.4], "Rh from the precursor alone, with no sink for its carbon": [0, 0, 0, 0, 0.008, 2.9, 5.7], "Rh from the precursor alone, if its residues can form solids, and its carbon graphite, with no barrier": [0, 0, 0, 0, 0.0081, 3.0, 6.0], "earlier_cycles_that_did_grow_where_the_last_doesn't,_if_ten_or_more": {"75 °C": 10}, "C left in broken ligands by its first dose": [15, 18, 18, 18, 17, 14, 0.032]}, "RPBE": {"outcomes": {"50 to 75 °C": "no growth of RhSi", "100 to 275 °C": "no growth of RhSi, with solid C favoured", "300 °C": "self-limited growth, with solid C favoured", "325 to 400 °C": "unlimited growth, with solid C favoured", "425 to 650 °C": "unlimited growth"}, "°C": [100, 150, 200, 250, 300, 350, 400], "Rh in a cycle": [0.0064, 0.0057, 0.012, 0.042, 0.16, 0.4, 0.54], "Si in a cycle": [0.0064, 0.0056, 0.012, 0.042, 0.16, 0.4, 0.54], "Rh from the precursor alone, with no sink for its carbon": [0.0052, 0.007, 0.007, 0.0096, 0.028, 0.56, 0.64], "Rh from the precursor alone, if its residues can form solids, and its carbon graphite, with no barrier": [0.0052, 0.007, 0.007, 0.0096, 0.31, 0.56, 0.64], "still_changing_in_the_last_cycle": "225 °C", "C left in broken ligands by its first dose": [1.0, 1.2, 1.8, 1.9, 1.9, 1.4, 0.053], "at_275_°C_where_the_cycles_give_no_growth": {"left_on_each_nm2": {"I*": 3.3, "CH2CHCH*": 0.52, "Si*": 0.2, "CH3*": 0.086}, "most_limiting_step": "SiH2I2* → SiHI2* + H*, in the dose and purge of SiH2I2. Its barrier on the bare face is 0.00 eV. Made ten times faster both ways, it raises the growth a few cycles later from 0.088 to 0.22, the most of 19 tried that pile up no residue. Over the last 20 of 200 more cycles the mean growth is 0.21 with that haste, and 0.088 without."}}, "rev-vdW-DF2, if every adsorbate crowds every other": {"50 to 75 °C": "no growth of RhSi", "100 to 275 °C": "no growth of RhSi, with solid C favoured", "300 °C": "self-limited growth, with solid C favoured", "325 to 350 °C": "unlimited growth, with solid C favoured", "375 to 400 °C": "unlimited growth", "425 °C": "unlimited growth, with solid C favoured", "450 to 650 °C": "unlimited growth, off the film's composition, with solid C favoured"}, "rev-vdW-DF2, if a metal atom can join or leave the film with one halogen, as at a kink": {"50 °C": "no growth of RhSi", "75 °C": "self-limited growth", "100 °C": "self-limited growth, with solid C favoured", "125 to 150 °C": "self-limited growth, with solid SiC favoured", "175 °C": "self-limited growth; a dose converts or removes nearly all of the main solid within reach, so the amounts may depend on that assumed depth", "200 to 300 °C": "self-limited growth", "325 to 425 °C": "unlimited growth, with solid C favoured", "450 to 650 °C": "unlimited growth, off the film's composition, with solid C favoured"}}, "one_simulated_cycle": {"about": "Cycle 21 of rev-vdW-DF2's simulation at 225 °C, on each nm². Only the largest amounts are given.", "doses": [{"dose": "Rh(CH2CHCH2)3", "gases_given_off_less_taken_up": {"CH3CHCH2(g)": 4.1, "Rh(CH2CHCH2)3(g)": -4.0, "SiI4(g)": 0.78, "H2(g)": 0.34, "CH2CCH2(g)": 0.022}, "left_after_its_purge": {"CH2CHCH*": 4.8, "SiCH2CHCH2*": 3.1, "Si*": 0.93, "SiI*": 0.12, "I*": 0.12}, "change_in_solids": {"RhSi(s)": 4.5, "Rh3Si4(s)": -0.18}}, {"dose": "SiH2I2", "gases_given_off_less_taken_up": {"SiH2I2(g)": -10, "CH3CHCH2(g)": 7.7, "SiI4(g)": 4.5, "H2(g)": 4.3, "CH2CCH2(g)": 0.11, "HI(g)": 0.029}, "left_after_its_purge": {"Si*": 6.2, "SiI*": 2.3, "I*": 0.68, "SiI2*": 0.21}, "change_in_solids": {"RhSi(s)": -4.4, "Rh3Si4(s)": 1.5}}]}, "simulated_window_up_to_400_°C": {"rev-vdW-DF2": "75 and 175 to 300 °C", "r²SCAN+rVV10": "100 °C", "optB88-vdW": "50 and 150 to 325 °C", "RPBE": "none", "agreement": "The functionals disagree on whether there is one.", "rev-vdW-DF2, if every adsorbate crowds every other": "none", "rev-vdW-DF2, if the steps whose tops weren't found have no barrier": "75 and 175 to 300 °C", "rev-vdW-DF2, if a metal atom can join or leave the film with one halogen, as at a kink": "75 and 175 to 300 °C", "what the precursor's own deposition leaves of each window if its carbon can also become graphite with no barrier": {"rev-vdW-DF2": "75 and 175 to 300 °C", "r²SCAN+rVV10": "100 °C", "optB88-vdW": "50 and 150 to 325 °C"}, "caveat": "Within rev-vdW-DF2's window, a long dose of the precursor by itself favours solid C. It might go on decomposing on that solid, which the model can't show, so a real window may end far lower.", "solids_within_a_cycle": "At 225 °C rev-vdW-DF2 favours solid C after Rh(CH2CHCH2)3, by 1.73 eV an atom. The model keeps such atoms on top, for another dose to remove, so a real film may be less pure, or that solid.", "self-limited growth, without the window's other conditions": {"rev-vdW-DF2": "75 to 300 °C", "r²SCAN+rVV10": "100 to 350 °C", "optB88-vdW": "50 and 150 to 325 °C", "RPBE": "300 °C"}}}